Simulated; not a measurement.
{"formula": "Sr4Au7Sn9", "space_group": "P-4m2", "property": "relaxed structure and formation energy", "method": {"name": "r²SCAN", "program": "dft", "known_error": "On alloys and other crystals with few anions or none in our tests, it missed measured formation enthalpies by 0.05 eV per atom and volumes by 1.5% on average. Its competing phases and elements may have used any of our builds. Put on one zero, their energies agreed within 0.13 meV per atom in nine of ten, but about one magnetic run in fifty ended in another state."}, "notes": ["A learned potential took the relaxation's first steps, and DFT finished it. No distortion of lower symmetry was looked for, except any that an order of spins or orbitals brings, so the crystal may be unstable against one.", "The values with spin–orbit coupling rest on a further run, with no atom moved. All the others leave it out.", "The hull is built from a list of measured and predicted phases of these elements, in the same method. Most of those were relaxed by a learned potential and then loosely by DFT, which in a few left the potential's cell as it was.", "In our tests the cohesive energies of 22 transition metals missed by 0.4 eV per atom on average, and a compound carries its elements' errors in proportion.", "The states at the Fermi level are averaged over about 0.1 eV.", "A label such as Sr1 counts that element's sites, in the structure's order.", "The formation energy is relative to fcc Sr (ferromagnetic in r²SCAN, unlike the real metal; the moments lower that metal by about 8 meV per Sr atom), fcc Au and grey Sn.", "Our list of phases has no other structure of this formula, so none was compared.", "The relaxed crystal is itself among the listed phases, one from the Materials Project.", "r²SCAN puts grey tin, the reference for Sn, about 0.1 eV per atom too far below white tin, the metal (against the real difference in Mehl et al., arXiv:2010.07168). So a metal's formation energy can be about 0.1 eV too high for each Sn atom, as our fit to measured intermetallics also finds, with a wide scatter. That changes its energy above the hull only where elemental Sn is a competing phase."], "values": {"formation_energy_eV_per_atom": -0.542, "energy_above_hull_meV_per_atom": 18, "cohesive_energy_eV_per_atom": 3.57, "band_gap_eV": 0.0, "states_at_fermi_level_per_eV_per_atom": 0.34, "unenhanced_sommerfeld_coefficient_mJ_per_K2_per_mol_of_atoms": 0.8, "density_g_per_cm3": 9.02, "volume_Å3_per_atom": 25.75, "magnetic_order": "none", "formation_energy_with_spin_orbit_eV_per_atom": -0.551, "band_gap_with_spin_orbit_eV": 0.0, "states_at_fermi_level_with_spin_orbit_per_eV_per_atom": 0.34, "dimensions_of_bonding": 3, "is_polar": false, "nearest_neighbours_Å": {"Au–Sn": 2.66, "Sn–Sn": 2.89, "Sr–Au": 3.58, "Sr–Sn": 3.58}, "neighbours": {"Sr1": "8 Sn (4 at 3.58, 2 at 3.77 and 2 at 3.78 Å) and 8 Au (4 at 3.58 and 4 at 3.64 Å) [1 more Sn at 4.11 Å]", "Sr2": "6 Au (4 at 3.60 and 2 at 3.82 Å) and 10 Sn at 3.60 to 3.82 Å", "Au1 and Au2": "4 Sn at 2.76 Å, 4 Au at 3.35 Å and 4 Sr at 3.58 Å", "Au3": "8 Sn (4 at 2.89 and 4 at 3.35 Å) and 4 Sr at 3.82 Å", "Au4 and Au5": "5 Sn at 2.66 to 2.83 Å and 4 Sr at 3.60 to 3.64 Å", "Sn1": "4 Sn at 2.89 Å, 4 Au at 3.35 Å and 4 Sr at 3.82 Å", "Sn2 and Sn3": "4 Au at 2.80 to 2.83 Å, 4 Sn at 3.35 Å and 4 Sr at 3.72 to 3.78 Å [distorted cuboctahedron]", "Sn4": "3 Au (1 at 2.66 and 2 at 2.89 Å), 2 Sn at 2.89 Å and 4 Sr at 3.60 Å", "Sn5": "5 Au (1 at 2.69 and 4 at 2.76 Å) and 4 Sr at 3.58 Å [1 more Sr at 4.11 Å]"}, "lowest_mixture_of_other_formulas": [{"formula": "SrAu2Sn2", "space_group": "P4/nmm", "share_of_atoms": 0.75, "formation_energy_eV_per_atom": -0.585, "structure_is_from": "the Materials Project"}, {"formula": "SrAuSn", "space_group": "Pnma", "share_of_atoms": 0.15, "formation_energy_eV_per_atom": -0.815, "structure_is_from": "the Materials Project"}, {"formula": "Sn", "share_of_atoms": 0.1}], "energy_above_that_mixture_meV_per_atom": 18}, "structure": {"cell": {"a": 4.733, "c": 22.983}, "sites": [["Sr", "2g", 0, 0.5, 0.1168], ["Sr", "2g", 0, 0.5, 0.6302], ["Au", "1a", 0, 0, 0], ["Au", "1b", 0.5, 0.5, 0], ["Au", "1c", 0.5, 0.5, 0.5], ["Au", "2g", 0, 0.5, 0.3121], ["Au", "2g", 0, 0.5, 0.8211], ["Sn", "1d", 0, 0, 0.5], ["Sn", "2e", 0, 0, 0.2444], ["Sn", "2f", 0.5, 0.5, 0.2448], ["Sn", "2g", 0, 0.5, 0.4278], ["Sn", "2g", 0, 0.5, 0.9379]], "relaxed_in": "r²SCAN", "before_relaxation": {"source": "a calculated one from the Materials Project", "space_group": "P-4m2", "cell": {"a": 4.822, "c": 22.953}, "sites": [["Sr", "2g", 0, 0.5, 0.1173], ["Sr", "2g", 0, 0.5, 0.6297], ["Au", "1a", 0, 0, 0], ["Au", "1b", 0.5, 0.5, 0], ["Au", "1c", 0.5, 0.5, 0.5], ["Au", "2g", 0, 0.5, 0.312], ["Au", "2g", 0, 0.5, 0.819], ["Sn", "1d", 0, 0, 0.5], ["Sn", "2e", 0, 0, 0.2458], ["Sn", "2f", 0.5, 0.5, 0.2454], ["Sn", "2g", 0, 0.5, 0.4286], ["Sn", "2g", 0, 0.5, 0.9372]]}}, "notes_on_the_results": {"notes": ["No lower state came from starting with parallel spins."]}, "run_times": {"relaxation_and_ground_state": ["r²SCAN single point, 5 runs (20 atoms): from 27 s (64 k-points, light settings) to 98 s (256 k-points) on 4 vCPUs, summing to 4.3 min.", "r²SCAN relaxation (20 atoms, 72 k-points, 4 steps): 60 s on 4 vCPUs (Intel Xeon 6975P-C).", "r²SCAN single point with band energies (20 atoms, 98 k-points, bands at 62 k-points): 3.2 min on 4 vCPUs (Intel Xeon Platinum 8488C).", "r²SCAN single point with density of states (20 atoms, 36 k-points, 288-point k-mesh for the density of states): 92 s on 4 vCPUs (Intel Xeon 6975P-C).", "r²SCAN+SOC single point with density of states (20 atoms, 36 k-points, 288-point k-mesh for the density of states): 2.9 min on 4 vCPUs (AMD EPYC 9R45).", "Together these used 52 vCPU-minutes."]}}